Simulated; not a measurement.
{"formula": "CdSc2S4", "space_group": "Fd-3m", "property": "orbital make-up of the electronic states", "method": {"name": "r²SCAN, with Löwdin's projections of the states", "program": "our DFT code", "known_error": "In our tests on 61 crystals, our DFT code and VASP agreed within 0.05 eV on a centre and 1 point on a share nine times in ten, but another choice of orbitals often changes a share by 10 to 60% of itself, and typically moves a centre by 0.1 eV, or by 0.3 for an early metal's d and 0.7 for a metal's p."}, "notes": ["Our DFT code projects the states on free atoms' orbitals, made orthogonal by Löwdin's method, and our own script averages over energy, so counts and shares are approximate.", "A shell's centre is the mean energy of the middle 80% of its filled states, over all its element's atoms, and its marks are the means around their 10% and 90% points. Its count includes its share of the bonds, so a formally empty shell has one too.", "In our tests against measurement (in arXiv:1505.05245 and arXiv:2007.11150), r²SCAN put the d states of Zn and Cd 1.6 to 3.2 eV too high.", "Energies are from the valence-band top, and states are counted down to −17 eV. A shell may have gaps between its marks, so its centre is a mean and needn't be a level. Weight in a distant band can pull a mark far out, and the centre too.", "The shares of the highest filled and the lowest empty state are means over any states that are degenerate with them. Those within 0.3 eV can differ, since a flatter band nearby can outweigh that state.", "The rest of the states lies in shells that aren't named, such as most elements' outer s, or in no orbital, as between the atoms. Most metals' empty p shells aren't projected on, so their neighbours' counts and shares take in part of that weight.", "The d shell of Sc is wide enough to take in part of the neighbours' states, so its weight in the filled states can be too high.", "The remaining notes are on the crystal's structure and ground state.", "The gap in r²SCAN is typically 20 to 30% too narrow, by our tests."], "structure": {"origin_choice": 2, "cell": {"a": 10.774}, "sites": [["Cd", "8a", 0.125, 0.125, 0.125], ["Sc", "16d", 0.5, 0.5, 0.5], ["S", "32e", 0.2603, 0.2603, 0.2603]], "relaxed_in": "r²SCAN", "starting_structure": "a calculated one from the Materials Project"}, "values": {"filled_shells": {"Cd 4d": {"electrons_per_atom": 10.0, "centre_eV": -7.74, "lower_mark_eV": -7.8, "upper_mark_eV": -7.5}, "Sc 3d": {"electrons_per_atom": 1.6, "centre_eV": null, "lower_mark_eV": null, "upper_mark_eV": -1.2}, "S 3p": {"electrons_per_atom": 4.9, "centre_eV": -2.05, "lower_mark_eV": -3.7, "upper_mark_eV": -0.8}}, "shares_within_0.3_eV_of_the_valence_band_top_percent": {"S 3p": 93, "Sc 3d": 3, "Cd 4d": 2, "the rest": 2}, "shares_within_0.3_eV_of_the_conduction_band_bottom_percent": {"Sc 3d": 61, "S 3p": 5, "the rest": 35}, "shares_of_the_highest_filled_state_percent": {"S 3p": 97, "Cd 4d": 2, "the rest": 1}, "shares_of_the_lowest_empty_state_percent": {"Sc 3d": 61, "the rest": 39}}, "ground_state": {"method": "r²SCAN", "program": "our DFT code", "energy_above_hull_meV_per_atom": 0, "magnetic_order": "none"}, "notes_on_the_results": {"notes": ["Part of Sc 3d lies far down, among the s bands, which pull its lower mark down to −9.4 eV, and can pull its centre too, which comes out at −2.63 eV, so neither is given as a value."]}, "run_times": {"this_property": ["Our DFT code, r²SCAN single point with density of states (14 atoms, 4×4×4 k-mesh, 9×9×9 k-mesh for the density of states): 8 s on 16 vCPUs (AMD EPYC)."]}}